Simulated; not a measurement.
{"formula": "Ca3Al3TaSi2O14", "space_group": "P321", "property": "effective masses", "method": {"name": "r²SCAN without spin–orbit coupling or phonons, as the bare bands' conductivity masses, averaged over each edge's carriers at 300 K", "program": "The DFT code and BoltzTraP2 26.3.1"}, "notes": ["A carrier's mass is the harmonic mean over directions.", "The distance to the next band is the least at one k-point, among the states within 0.1 eV of the edge.", "Spin–orbit coupling on its heavy atoms can change the masses markedly.", "Coordinates of k are in the reciprocal axes of the conventional cell.", "The remaining notes are on the crystal's structure and ground state.", "In a wide-gap oxide of Ti, V, Nb, Ta, Mo or W, the gap in r²SCAN is typically 0 to 15% below the measured edge of absorption, by our tests."], "caution": "Some of these results are doubtful; see the notes after them.", "values": {"electron_mass_mₑ": 3.2, "electron_masses_by_direction_mₑ": {"in the ab plane": 35, "along c": 1.1}, "electron_density_of_states_mass_mₑ": 5.3, "effective_density_of_conduction_states_at_300_K_per_cm3": 3.1e+20, "conduction_bottom_at": "Γ", "distance_to_the_next_conduction_band_eV": 0.2, "hole_mass_mₑ": 5.2, "hole_masses_by_direction_mₑ": {"in the ab plane": 13, "along c": 2.4}, "hole_density_of_states_mass_mₑ": 8.8, "effective_density_of_valence_states_at_300_K_per_cm3": 6.6e+20, "valence_top_at": "near k = (0, 0, 0.33)", "distance_to_the_next_valence_band_eV": 0.0}, "structure": {"cell": {"a": 8.02, "c": 4.909}, "sites": [["Ca", "3e", 0.4231, 0, 0], ["Al", "3f", 0.7428, 0, 0.5], ["Ta", "1a", 0, 0, 0], ["Si", "2d", "1/3", "2/3", 0.456], ["O", "2d", "1/3", "2/3", 0.7816], ["O", "6g", 0.0918, 0.227, 0.7586], ["O", "6g", 0.1551, 0.6833, 0.3199]], "relaxed_in": "r²SCAN", "starting_structure": "a calculated one from the Materials Cloud three-dimensional crystals database, as copied in the data set Massive Atomic Diversity"}, "ground_state": {"method": "r²SCAN", "program": "dft", "energy_above_hull_meV_per_atom": 13, "magnetic_order": "none"}, "notes_on_the_results": {"on_the_method": {"known_error": "We have no test on bands as narrow as its electrons' and holes', whose masses depend strongly on the functional, and whose real carriers often hop as small polarons."}}, "run_times": {"this_property": ["r²SCAN single point with band energies, 2 runs (23 atoms, 36 k-points): 8 s (bands at 1 k-point) and 49 s (bands at 31 k-points) on 4 vCPUs (AMD EPYC).", "r²SCAN single point with band energies, 4 runs (23 atoms, 36 k-points): from 28 s (bands at 207 k-points) to 74 s (bands at 320 k-points) on 16 vCPUs (AMD EPYC), summing to 3.6 min.", "BoltzTraP2, band interpolation and Boltzmann transport (23 atoms, 9 bands, 460 irreducible k-points): 3 s on 4 vCPUs (AMD EPYC).", "Together these used 61 vCPU-minutes."]}}